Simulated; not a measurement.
{"formula": "Ba3CaIrO6", "space_group": "R-3c", "property": "refractive index and optical absorption", "method": {"name": "r²SCAN by independent particles, moved to HSE06's gap, without excitons, local fields, phonons or spin–orbit coupling", "program": "dft", "known_error": "We have no test on magnets, and in our tests on 54 other crystals with direct gaps over 1.2 eV, it missed the refractive index measured below the gap by 3% on average."}, "notes": ["Spin–orbit coupling, which is left out, may change the gap and this spectrum.", "The onsets share the error of HSE06's gap. In our one test on a magnet of a 4d or 5d metal HSE06's gap was about 2 eV wider than the measured one, and in 44 magnetic insulators of 3d metals it missed by 0.7 eV on average.", "The remaining notes are on the crystal's structure and ground state.", "The magnetic orders were compared without spin–orbit coupling, which is strong on Ir, and can change which is lowest.", "r²SCAN can choose the wrong magnetic order, or give one to a crystal that really has none."], "caution": "Some of these results are doubtful; see the notes after them.", "values": {"refractive_index_at_long_wavelengths": 2.25, "electronic_permittivity": 5.04, "refractive_index_at_589_nm": 1.79, "refractive_index_at_589_nm_by_polarisation": {"across c": 1.86, "along c": 1.63}, "birefringence_at_long_wavelengths": 0.199, "birefringence_at_589_nm": 0.326, "abbe_number": null, "onset_of_direct_absorption_at_1_per_μm_eV": 1.53, "onset_above_band_gap_eV": 0.12, "onset_of_direct_absorption_at_10_per_μm_eV": 1.59, "direct_absorption_at_589_nm_per_μm": 0.17, "efficiency_of_an_ideal_solar_cell_0.5_μm_thick_by_direct_absorption_percent": 16.7}, "structure": {"cell": {"a": 10.253, "c": 11.741}, "sites": [["Ba", "18e", 0.3623, 0, 0.25], ["Ca", "6a", 0, 0, 0.25], ["Ir", "6b", 0, 0, 0], ["O", "36f", 0.0183, 0.168, 0.3939]], "relaxed_in": "r²SCAN", "starting_structure": "a guess, made by putting other elements into another crystal's structure, and relaxing or resizing it with learned potentials"}, "ground_state": {"method": "r²SCAN", "program": "dft", "energy_above_hull_meV_per_atom": 0, "magnetic_order": "ferromagnetic", "kind_of_order_is_decided_in_this_method": false}, "notes_on_the_results": {"notes": ["Every transition is moved up by 1.20 eV, which makes the least direct gap 1.41 eV, as in HSE06. That is also its band gap.", "The transition across r²SCAN's least direct gap, at Γ, is forbidden or nearly so: its Kane energy 2|p|²/m is under 0.01 eV. No transition at that point up to 3.0 eV higher has a mean Kane energy of 1 eV.", "Some polarisation reaches 1 per μm at 1.46 eV, and at 1.55 eV all of them do, a spread of 0.09 eV. By axis, it is first reached at 1.52 eV across c and 1.54 eV along c.", "Up to 8 eV, the mean ε₂, smoothed, has peaks of 5.3 at 1.7 eV, 2.0 at 4.2 eV and 5.2 at 6.7 eV.", "Light of 589 nm lies above the direct gap, so the index there is the real part of a complex one, which we haven't tested and which can change fast with the wavelength. The mean index rises by 0.8816 from 656 to 486 nm, for an Abbe number of 0.9, which doesn't count, since the crystal absorbs at or near those wavelengths.", "Sunlight (AM1.5G) offers 32.6 mA/cm² above the band gap of 1.41 eV, of which a film 500 nm thick on a mirror, with no reflection at its front, absorbs 16.6. With only the radiative loss of a perfect absorber with that gap, a film's efficiency would be 16.7%. That is as uncertain as the absorption near the edge.", "The shift exceeds the gap that it corrects, so the strength of the absorption near the edge is uncertain. Where that absorption is strong, the index is uncertain too, even at long wavelengths. In a magnet one shift for all transitions is crude, and those within an ion's own shell, which colour many such crystals, are missing. Its magnetic order, with its orbitals, has less symmetry than the given structure, and so adds to any difference between polarisations. Domains, or warmth, would average that part out. If p, d or f levels of Ir form a band edge, spin–orbit coupling mixes them, which can brighten a weak or forbidden transition, though not one that parity forbids, and can shrink the spread between polarisations.", "The order of its spins splits polarisations that the given structure makes alike, so the spread of the onsets is unsure, and the birefringence may owe something to that order.", "HSE06 can hold up moments and open a false gap in a compound of a 4d or 5d metal that is really a metal, as many ruthenates and molybdates are.", "The remaining notes are on the crystal's structure and ground state.", "The magnetic order is undecided, since the lowest states are too close to rank with confidence.", "A distortion to a lower symmetry strains the crystal by up to 0.7% and shifts atoms by up to 0.04 Å, which is averaged out in the structure that is given.", "Without a U, the gap in r²SCAN of a compound with moments on an open d shell can be several times too narrow."]}, "run_times": {"this_property": ["HSE06 single point with band energies (22 atoms, 3×3×3 k-mesh, bands at 8 k-points, spin-polarised): 92 s on 16 vCPUs (AMD EPYC).", "r²SCAN single point with independent-particle optics, 2 runs (22 atoms, 120 k-points, spin-polarised): 66 s (1 k-point for the optics, 76 empty bands) and 20 min (123 empty bands) on 16 vCPUs (AMD EPYC).", "Together these used 6.0 vCPU-hours."]}}